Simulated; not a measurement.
{"formula": "LuTaO4", "space_group": "I4_1/a", "property": "point defect", "of": {"defect": "O vacancy"}, "method": {"name": "r²SCAN supercell at one k-point, searched from several starting structures in PBEsol, corrected for its size, and set against HSE06's band edges", "program": "VASP 6.6.1, with our DFT code for the band edges and the permittivity, and pydefect 0.10.1 for the correction", "known_error": "Seven anion vacancies' levels were 0.6 eV from measured ones on average; formation energies were 0.5 eV off for Schottky and Frenkel pairs, nearly all in halides, and a like calculation of neutral oxygen vacancies was 0.8 eV off."}, "notes": ["Charges from +2 to −4 were calculated, in a supercell of 60 atoms whose images lie 9.7 Å apart. There, at one mean-value k-point, away from Γ, VASP relaxed 17 defect structures with PBEsol, and then, with r²SCAN, the best at each charge that the defect held. A relaxation stops, often at its first step in the second functional, once it is predicted to gain under 4 meV more in the first or 8 meV in the second, and that gain is counted. One that runs out of steps may have up to 50 meV left. The size correction (after Kumagai and Oba) uses a static permittivity of 16 to 25 by axis.", "The remaining notes are on the crystal's structure and ground state.", "In a wide-gap oxide of Ti, V, Nb, Ta, Mo or W, the gap in r²SCAN is typically 0 to 15% below the measured edge of absorption, by our tests."], "caution": "Some of these results are doubtful; see the notes after them.", "values": {"host_band_gap_eV": 6.01, "stable_charges": [2, 1, 0], "further_charges_may_be_stable": true, "transition_levels": [{"charges": "+2/+1", "above_valence_band_eV": 3.55, "below_conduction_band_eV": 2.46}, {"charges": "+1/0", "above_valence_band_eV": 4.13, "below_conduction_band_eV": 1.88}], "formation_energy_with_fermi_level_at_valence_band_top_eV": {"+2": -5.82, "+1": -2.27, "0": 1.86}, "formation_energy_with_fermi_level_in_mid_gap_eV": 0.19, "growth_for_these_energies": {"favours_the_defect": "most", "chemical_potentials_from_elements_at_0_K_eV": {"O": -4.57}, "in_equilibrium_with": ["elemental Ta", "solid Lu₃TaO₇ (structure by analogy)"]}, "opposite_growth": {"chemical_potentials_from_elements_at_0_K_eV": {"O": -1.1}, "in_equilibrium_with": ["O₂ gas at 1000 K and 1 bar"], "adds_to_formation_energy_eV": 3.47}, "unpaired_electrons": {"+2": 0, "+1": 1, "0": 0}, "capture_of_a_carrier": {"charge_before": 1, "captures": "hole", "zero_phonon_line_eV": 3.55, "relaxation_energy_eV": 1.3, "mean_phonon_energy_meV": 47, "huang_rhys_factor": 28.0, "classical_barrier_to_nonradiative_capture_eV": 0.97, "emission_peak_if_radiative_eV": 2.25, "emission_width_at_300_K_eV": 0.69}}, "structure": {"origin_choice": 2, "cell": {"a": 5.134, "c": 10.794}, "sites": [["Lu", "4a", 0, 0.25, 0.125], ["Ta", "4b", 0, 0.25, 0.625], ["O", "16f", 0.1848, 0.0007, 0.2834]], "relaxed_in": "r²SCAN", "starting_structure": "a guess, made by putting other elements into another crystal's structure, and relaxing or resizing it with learned potentials"}, "ground_state": {"method": "r²SCAN", "program": "our DFT code", "energy_above_hull_meV_per_atom": 14, "magnetic_order": "none"}, "notes_on_the_results": {"notes": ["Aligned by the mean electrostatic potential, HSE06's valence-band top lies 0.73 eV below r²SCAN's, and its conduction-band bottom 0.43 eV above r²SCAN's, whose gap is 4.85 eV with the supercell's settings. These values leave out spin–orbit coupling, which narrows the ground state's gap by 0.05 eV. Unless it is said below, a deep level stays put while those edges move, so its depth changes by that edge's shift.", "At a charge of +2, its nearest Ta (at first 1.88 Å away) moves about 0.3 Å outwards, and its nearest Lu (at first 2.29 Å away) moves about 0.2 Å outwards. At a charge of +1, with one unpaired electron and 70% of the atoms' spin on one Ta, its nearest Ta (at first 1.88 Å away) moves by under 0.05 Å on average, and its nearest Lu (at first 2.29 Å away) moves about 0.1 Å outwards. At a charge of 0, its nearest Ta (at first 1.88 Å away) moves about 0.15 Å inwards, and its nearest Lu (at first 2.29 Å away) moves about 0.05 Å outwards. At a charge of −2, with two unpaired electrons and 54% of the atoms' spin on one Ta, its nearest Ta (at first 1.88 Å away) moves about 0.35 Å inwards, and its nearest Lu (at first 2.29 Å away) moves about 0.05 Å outwards. At a charge of −3, with one unpaired electron and 70% of the atoms' spin on one Ta, its nearest Ta (at first 1.88 Å away) moves about 0.35 Å inwards, and its nearest Lu (at first 2.29 Å away) moves about 0.05 Å outwards.", "At a charge of +1 the defect can capture a hole from the valence-band top, which frees 3.55 eV. The atoms then move, by 6.1 amu^½ Å in mass-weighted distance, and give 1.30 eV to phonons, so the emission peaks at 2.25 eV. Of that relaxation, 0.40 eV is the correction for the cell's size, mostly for the ions' polarisation beyond it. The motion and its forces are only those within the cell. By the forces that set off that motion, the phonons' mean energy is 47 meV, and so the Huang–Rhys factor is 28. That makes the band 0.58 eV wide at half its height in the cold, and 0.69 eV at 300 K. The two states' parabolas cross 0.97 eV up, which is the classical barrier to capture without light. Any error in HSE06's gap passes into these energies. Stiff modes rule the phonons' mean energy, so the Huang–Rhys factor is a lower bound. The hole is taken from its band's edge, though by this method it first traps itself in this crystal, by 0.45 eV, which would lower the zero-phonon line by as much. In our tests in GaN, this method's emission peaks were 0.15 to 0.9 eV too low.", "At a charge of −3 or −4 the defect has more electrons than its kind usually holds. The extra electrons may be trapped on the host's atoms beside it, and no run shows whether they would be lower if trapped far away.", "At a charge of −2, but for the move of the conduction-band bottom to HSE06's, electrons are bound hardly more deeply than in the perfect crystal, if at all, and may lie on the host. So that charge isn't counted. A charge more negative than −2 would be unusual for this defect, and isn't counted. Whether a charge more negative than 0 is stable isn't known, since that turns on an energy that this method can't give.", "These numbers aren't settled, and are only for information. With the Fermi level at the valence-band top, the formation energy came out at 7.01 eV at a charge of −1, 12.05 eV at −2, 17.24 eV at −3 and 22.62 eV at −4. Counted from the valence-band top, the runs put the level (0/−2) at 5.09 eV, the level (−2/−3) at 5.19 eV and the level (−3/−4) at 5.38 eV.", "O₂ is taken as no richer than at 1000 K and 1 bar, and all else is at 0 K. With the Fermi level less than 2.91 eV above the valence-band top its energy is below zero, so it would form until it had pushed the Fermi level back.", "Each charge's spin was chosen at a k-point that splits degenerate levels, and in PBEsol unless another came close there, so a higher one may be the true one. In such a compound of Ta, HSE06's gap may be too wide as well as too narrow, and the levels' depths err with it. The edges' error also passes into the formation energies of charged states, and of those with a shallow or localised carrier.", "The remaining notes are on the crystal's structure and ground state.", "The crystal lies 14 meV per atom above another structure of this formula, one from the Materials Project in space group P2/c."]}, "run_times": {"this_property": ["Our DFT code, r²SCAN single point (12 atoms, 75 k-points): 9 s on 4 vCPUs (Intel Xeon).", "Our DFT code, HSE06 single point with band energies (12 atoms, 32 k-points, bands at 2 k-points): 15 s on 16 vCPUs (AMD EPYC).", "Our DFT code, r²SCAN single point with band energies (12 atoms, 128 k-points, bands at 4 k-points): 12 s on 4 vCPUs (Intel Xeon).", "Our DFT code, r²SCAN DFPT Γ-point phonons, permittivity and Born charges with their ground state (12 atoms, 75 k-points, further k-points of its own for the field's response): 17 s on 16 vCPUs (AMD EPYC).", "pydefect, finite-size charge corrections, 23 runs: 2 to 3 s each on 4 vCPUs, summing to 47 s.", "Its runs, timed or not, include those on the perfect crystal, and any on an element, but not those behind its hull of competing phases."]}}